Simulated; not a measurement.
{"material": "amorphous Mg₀.₈In₀.₂O₁.₁ on 4H-SiC", "family": "amorphous insulators on GaN and silicon carbide", "design": {"channel": "4H-SiC", "host": "Mg", "guest": "In", "share": 0.2, "nitrogen": 0}, "what": "one cell of amorphous Mg₀.₈In₀.₂O₁.₁", "formula": "In12Mg48O66", "method": "Quenched from the melt with the learned potential PET-MAD, which also gave the vibrations, and relaxed with its cell in r²SCAN (our DFT code). The gap with vibrations is from one snapshot, so its difference from the gap at rest is noisy. A gap is at Γ. It passes over one filled level for every 20 anions, and up to as many empty ones that are spread over fewer than ten atoms. The optical permittivity is from r²SCAN in VASP.", "check_against_measurements": {"summary": "Barriers for holes were compared with 18 photoemission values from three groups, mostly of simple oxides on GaN. A change of insulator within one group's values was 0.63 eV off, against 1.03 eV for predicting no change, but among the metal oxides alone it was hardly better than predicting no change. Barriers for electrons failed the same check (1.6 eV off, no better than no change), and oxynitrides, the interface's own dipole and the other properties are unchecked.", "properties": {"barrier for holes": {"bar": "missed, with an error in a change of 0.63 eV, where 0.5 was allowed and predicting no change gives 1.03", "least_change_taken_as_resolved": "0.65 eV"}}, "failed": {"barrier for electrons": "an error in a change of 1.63 eV, against a bar of 0.50 and 1.60 for predicting no change"}}, "known_limit": "Against 12 measured cases on GaN and SiC, ten of this method's conduction edges were within about 0.8 eV, as often high as low. MgO's was about 3 eV too low, and that of an oxide of Al and Ti 1.5 eV too high. So a change in the barrier for electrons between insulators was no better than predicting none.", "caveats": ["By our own rule, a cell is partly crystallised if its cations' strongest Bragg peak is over half a perfect crystal's. Glassy ones have 0.15 to 0.4 of it, and some lie between.", "The hybrid's gaps of these glasses can miss those of real films by about 2 eV either way. Silica's is 9.9 eV against a measured 8.9 (Afanas'ev and Stesmans, 2000), and MgO's barriers on GaN are 2.3 eV for holes and 0.1 for electrons, against a measured 1.2 and 2.8 (Supardan and colleagues, 2019)."], "quench_ps": 15.0, "partly_crystallised": false, "density_g_cm3": 4.006, "optical_permittivity_zz": 3.326, "gap_ev": {"r2scan": 2.318, "hse06": 3.289, "dielectric_dependent_pbe0": 4.489, "dielectric_dependent_pbe0_with_vibrations": 4.232}, "cations": {"In": {"anions_around": 5.167, "median_bond_angstrom": 2.138}, "Mg": {"anions_around": 4.729, "median_bond_angstrom": 2.024}}, "largest_force_left_ev_angstrom": 0.014, "structure_from_learned_potential": {"lattice_angstrom": [[11.475, 0.0, 0.0], [0.0, 11.475, 0.0], [0.0, 0.0, 11.475]], "sites_fractional": [["O", 0.8376, 0.1217, 0.1444], ["Mg", 0.4218, 0.5922, 0.1691], ["O", 0.0212, 0.2539, 0.8767], ["Mg", 0.7992, 0.965, 0.8901], ["O", 0.5927, 0.6778, 0.6744], ["O", 0.391, 0.481, 0.8131], ["O", 0.3792, 0.9947, 0.9773], ["O", 0.2946, 0.8182, 0.5311], ["In", 0.0959, 0.8733, 0.7986], ["Mg", 0.8234, 0.8981, 0.6296], ["O", 0.8197, 0.6189, 0.2174], ["O", 0.2669, 0.2748, 0.7215], ["O", 0.7825, 0.2298, 0.426], ["O", 0.665, 0.4911, 0.5136], ["Mg", 0.9684, 0.7154, 0.2677], ["O", 0.3455, 0.1135, 0.2134], ["Mg", 0.8926, 0.2311, 0.2776], ["O", 0.1969, 0.4546, 0.4692], ["In", 0.306, 0.07, 0.393], ["Mg", 0.424, 0.5956, 0.4174], ["In", 0.9778, 0.1407, 0.0185], ["Mg", 0.357, 0.8729, 0.85], ["Mg", 0.1615, 0.5821, 0.3624], ["Mg", 0.0627, 0.9892, 0.2563], ["Mg", 0.5122, 0.0963, 0.2407], ["In", 0.68, 0.2582, 0.8003], ["O", 0.8974, 0.0538, 0.619], ["Mg", 0.2824, 0.9791, 0.128], ["Mg", 0.3439, 0.6269, 0.8968], ["Mg", 0.9116, 0.4733, 0.217], ["O", 0.2864, 0.605, 0.06], ["O", 0.3063, 0.6522, 0.3074], ["O", 0.0145, 0.7418, 0.904], ["O", 0.2087, 0.9334, 0.3277], ["Mg", 0.0646, 0.595, 0.8337], ["O", 0.6397, 0.4404, 0.7675], ["O", 0.8939, 0.5375, 0.8317], ["O", 0.0375, 0.2685, 0.5819], ["O", 0.035, 0.1535, 0.3297], ["Mg", 0.4523, 0.7616, 0.5954], ["Mg", 0.3109, 0.1201, 0.8792], ["O", 0.8025, 0.1354, 0.8615], ["O", 0.0602, 0.7016, 0.4168], ["O", 0.0608, 0.7916, 0.6392], ["Mg", 0.811, 0.8977, 0.4048], ["Mg", 0.6563, 0.5566, 0.2444], ["Mg", 0.1153, 0.8645, 0.4716], ["Mg", 0.8513, 0.7, 0.8734], ["O", 0.2802, 0.2644, 0.9717], ["Mg", 0.0061, 0.0801, 0.4845], ["O", 0.2469, 0.7436, 0.8056], ["O", 0.6218, 0.9654, 0.8923], ["O", 0.8164, 0.8676, 0.0347], ["Mg", 0.8824, 0.347, 0.5091], ["O", 0.6069, 0.1517, 0.6505], ["Mg", 0.9648, 0.6737, 0.5514], ["O", 0.2292, 0.3561, 0.2161], ["O", 0.7024, 0.6689, 0.9538], ["Mg", 0.5319, 0.3433, 0.1825], ["Mg", 0.2954, 0.9625, 0.6271], ["O", 0.0687, 0.5727, 0.2128], ["Mg", 0.4233, 0.3481, 0.9219], ["Mg", 0.2199, 0.6977, 0.6386], ["Mg", 0.531, 0.51, 0.6571], ["O", 0.3454, 0.8281, 0.1657], ["O", 0.1576, 0.0314, 0.5453], ["Mg", 0.9286, 0.3999, 0.9429], ["O", 0.7018, 0.9698, 0.5172], ["In", 0.9389, 0.1809, 0.7365], ["O", 0.5119, 0.2449, 0.3374], ["O", 0.9699, 0.9379, 0.3961], ["O", 0.5687, 0.695, 0.174], ["O", 0.9144, 0.51, 0.5751], ["O", 0.1479, 0.5425, 0.6926], ["O", 0.8276, 0.7654, 0.5181], ["Mg", 0.3383, 0.8244, 0.3487], ["O", 0.0999, 0.4643, 0.9355], ["O", 0.9852, 0.9861, 0.9038], ["O", 0.486, 0.1941, 0.8411], ["Mg", 0.9842, 0.8568, 0.0251], ["In", 0.3022, 0.4492, 0.6505], ["Mg", 0.4829, 0.8288, 0.0706], ["O", 0.3895, 0.0921, 0.5694], ["In", 0.1662, 0.4742, 0.0975], ["O", 0.5746, 0.9597, 0.1445], ["O", 0.7041, 0.3885, 0.2272], ["O", 0.4684, 0.9011, 0.6995], ["O", 0.4506, 0.3744, 0.5635], ["Mg", 0.7475, 0.9748, 0.1483], ["Mg", 0.2399, 0.2105, 0.1284], ["In", 0.6433, 0.5026, 0.9412], ["O", 0.2613, 0.2371, 0.4392], ["Mg", 0.0681, 0.4435, 0.5847], ["In", 0.6826, 0.6704, 0.5145], ["In", 0.6124, 0.7881, 0.8231], ["Mg", 0.7436, 0.2652, 0.0935], ["O", 0.9521, 0.3835, 0.3553], ["O", 0.5026, 0.4505, 0.0459], ["O", 0.5323, 0.7331, 0.4313], ["Mg", 0.5762, 0.8418, 0.2914], ["In", 0.1192, 0.3136, 0.3584], ["Mg", 0.3848, 0.3443, 0.3999], ["O", 0.4698, 0.9639, 0.37], ["Mg", 0.4457, 0.2291, 0.6549], ["O", 0.1272, 0.0773, 0.1054], ["O", 0.06, 0.8253, 0.1684], ["Mg", 0.5459, 0.0397, 0.7644], ["Mg", 0.8041, 0.4706, 0.7014], ["O", 0.7446, 0.851, 0.2652], ["In", 0.6432, 0.347, 0.404], ["Mg", 0.5358, 0.0657, 0.0061], ["O", 0.8104, 0.2975, 0.6665], ["O", 0.7893, 0.8303, 0.7777], ["Mg", 0.7373, 0.7397, 0.1209], ["Mg", 0.2076, 0.7272, 0.1635], ["O", 0.2381, 0.9916, 0.786], ["O", 0.7517, 0.357, 0.9512], ["Mg", 0.1975, 0.1898, 0.5921], ["Mg", 0.5362, 0.0104, 0.5226], ["Mg", 0.7506, 0.1309, 0.5618], ["O", 0.9357, 0.334, 0.109], ["O", 0.5812, 0.199, 0.1027], ["O", 0.3808, 0.6036, 0.5861], ["Mg", 0.1726, 0.3312, 0.8583], ["O", 0.4877, 0.4807, 0.3033], ["O", 0.4623, 0.7515, 0.9192]]}, "structure_after_r2scan": {"lattice_angstrom": [[11.532, -0.192, 0.261], [-0.192, 11.24, 0.022], [0.261, 0.022, 11.524]], "sites_fractional": [["O", 0.8472, 0.1429, 0.135], ["Mg", 0.4368, 0.5682, 0.1662], ["O", 0.0324, 0.2865, 0.8569], ["Mg", 0.7985, 0.976, 0.8872], ["O", 0.581, 0.668, 0.6845], ["O", 0.3736, 0.4638, 0.821], ["O", 0.3737, 0.9892, 0.9777], ["O", 0.2949, 0.8072, 0.5307], ["In", 0.0785, 0.9129, 0.7645], ["Mg", 0.7965, 0.8989, 0.6307], ["O", 0.8353, 0.6314, 0.2162], ["O", 0.2742, 0.2686, 0.7084], ["O", 0.7455, 0.2453, 0.4252], ["O", 0.6935, 0.4962, 0.4327], ["Mg", 0.9803, 0.7183, 0.2661], ["O", 0.3446, 0.1127, 0.2026], ["Mg", 0.8686, 0.2257, 0.2902], ["O", 0.1629, 0.4522, 0.4718], ["In", 0.3261, 0.0792, 0.386], ["Mg", 0.427, 0.595, 0.4118], ["In", 0.0001, 0.1785, 0.0133], ["Mg", 0.3487, 0.8589, 0.8546], ["Mg", 0.1534, 0.5811, 0.3646], ["Mg", 0.0619, 0.9878, 0.2736], ["Mg", 0.5136, 0.0838, 0.2258], ["In", 0.6647, 0.2617, 0.7904], ["O", 0.8757, 0.0551, 0.6344], ["Mg", 0.2742, 0.9698, 0.1251], ["Mg", 0.3311, 0.6096, 0.9047], ["Mg", 0.9161, 0.4771, 0.2031], ["O", 0.3019, 0.591, 0.0743], ["O", 0.3056, 0.6469, 0.3171], ["O", 0.0327, 0.7898, 0.8999], ["O", 0.2065, 0.9462, 0.3507], ["Mg", 0.091, 0.6383, 0.8241], ["O", 0.6332, 0.4459, 0.7943], ["O", 0.9227, 0.5702, 0.8329], ["O", 0.0417, 0.2472, 0.5829], ["O", 0.011, 0.1474, 0.342], ["Mg", 0.4503, 0.7513, 0.5974], ["Mg", 0.3057, 0.1182, 0.8836], ["O", 0.7737, 0.1514, 0.8801], ["O", 0.0525, 0.6999, 0.4188], ["O", 0.0681, 0.7623, 0.6514], ["Mg", 0.8084, 0.8895, 0.4076], ["Mg", 0.68, 0.5541, 0.263], ["Mg", 0.1123, 0.8556, 0.4848], ["Mg", 0.8712, 0.725, 0.8878], ["O", 0.2682, 0.2686, 0.9696], ["Mg", 0.9972, 0.0743, 0.506], ["O", 0.2586, 0.7199, 0.7978], ["O", 0.6201, 0.9554, 0.8826], ["O", 0.8344, 0.8832, 0.0313], ["Mg", 0.8299, 0.3961, 0.4837], ["O", 0.5956, 0.1478, 0.6459], ["Mg", 0.9551, 0.6737, 0.5589], ["O", 0.2217, 0.3453, 0.2246], ["O", 0.7157, 0.6717, 0.9654], ["Mg", 0.5626, 0.3332, 0.1769], ["Mg", 0.2998, 0.9486, 0.6303], ["O", 0.0796, 0.5794, 0.211], ["Mg", 0.4244, 0.3456, 0.9303], ["Mg", 0.2245, 0.6759, 0.6365], ["Mg", 0.5005, 0.5071, 0.7092], ["O", 0.3435, 0.8286, 0.1752], ["O", 0.1302, 0.0059, 0.5925], ["Mg", 0.9662, 0.4341, 0.9308], ["O", 0.6972, 0.9716, 0.5129], ["In", 0.9302, 0.1868, 0.7476], ["O", 0.5004, 0.2327, 0.3216], ["O", 0.9687, 0.9287, 0.4141], ["O", 0.5759, 0.6854, 0.1842], ["O", 0.8972, 0.5112, 0.5908], ["O", 0.1549, 0.5079, 0.6976], ["O", 0.8165, 0.7607, 0.5276], ["Mg", 0.3296, 0.8241, 0.3521], ["O", 0.1319, 0.5064, 0.9301], ["O", 0.9791, 0.0355, 0.8776], ["O", 0.4796, 0.1874, 0.843], ["Mg", 0.0085, 0.8985, 0.0282], ["In", 0.2916, 0.4228, 0.6002], ["Mg", 0.4819, 0.8128, 0.0786], ["O", 0.3778, 0.0895, 0.5612], ["In", 0.1643, 0.4617, 0.0967], ["O", 0.5792, 0.9494, 0.1345], ["O", 0.7193, 0.4116, 0.1649], ["O", 0.4647, 0.9026, 0.6821], ["O", 0.4798, 0.3719, 0.5836], ["Mg", 0.7528, 0.9879, 0.1425], ["Mg", 0.2348, 0.2058, 0.1248], ["In", 0.67, 0.4943, 0.9846], ["O", 0.2586, 0.2428, 0.4404], ["Mg", 0.0417, 0.4258, 0.6056], ["In", 0.6769, 0.651, 0.5281], ["In", 0.6204, 0.7698, 0.8377], ["Mg", 0.752, 0.2475, 0.0404], ["O", 0.9358, 0.3834, 0.3448], ["O", 0.5041, 0.437, 0.0527], ["O", 0.5417, 0.727, 0.4399], ["Mg", 0.5803, 0.8355, 0.2955], ["In", 0.098, 0.3059, 0.3755], ["Mg", 0.3567, 0.331, 0.3212], ["O", 0.4731, 0.9612, 0.3654], ["Mg", 0.4367, 0.2198, 0.6628], ["O", 0.1184, 0.0711, 0.0995], ["O", 0.0766, 0.8361, 0.1694], ["Mg", 0.5422, 0.0296, 0.7629], ["Mg", 0.8142, 0.4691, 0.7465], ["O", 0.7469, 0.8656, 0.2628], ["In", 0.5871, 0.3362, 0.439], ["Mg", 0.5349, 0.0542, 0.9973], ["O", 0.8037, 0.3002, 0.6665], ["O", 0.7927, 0.8311, 0.7819], ["Mg", 0.7485, 0.7487, 0.1255], ["Mg", 0.2148, 0.7116, 0.1669], ["O", 0.2466, 0.9856, 0.7902], ["O", 0.7966, 0.3789, 0.9284], ["Mg", 0.197, 0.1703, 0.5976], ["Mg", 0.5313, 0.0008, 0.5251], ["Mg", 0.746, 0.139, 0.5615], ["O", 0.9946, 0.3593, 0.0901], ["O", 0.5932, 0.1879, 0.0903], ["O", 0.378, 0.5868, 0.5799], ["Mg", 0.2005, 0.3764, 0.8343], ["O", 0.4794, 0.4637, 0.3067], ["O", 0.4598, 0.7416, 0.9245]]}, "run_times": ["r²SCAN and HSE06 on the channel's crystal in our DFT code (8 atoms): 8 s on 16 vCPUs (Intel Xeon).", "melt, quench and vibrations of the glass with PET-MAD, 6 runs (126 atoms): 3,354 to 9,515 s each on 4 vCPUs (AMD EPYC).", "r²SCAN relaxation of the glass in our DFT code, 6 runs (126 atoms): 124 to 607 s each on 16 vCPUs (AMD EPYC, Intel Xeon).", "levels of the glass in our DFT code, once with HSE06 and twice with dielectric-dependent PBE0, 6 runs (126 atoms): 313 to 663 s each on 16 vCPUs (AMD EPYC, Intel Xeon).", "melt and quench of the insulator on the channel with PET-MAD, 10 runs (306 atoms): 791 to 1,915 s each on 16 vCPUs (AMD EPYC, Intel Xeon).", "r²SCAN relaxation of the stack in our DFT code, 10 runs (402 atoms): 242 to 2,061 s each on 16 vCPUs (AMD EPYC, Intel Xeon)."]}